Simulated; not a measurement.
{"reaction": "ZrCl3(OMe) → ZrHCl3 + HCHO", "what": "β-Hydride elimination from OMe in trichloro(methoxo)zirconium, in the gas", "ligands": {"OMe": "methoxo"}, "about": "Each species is calculated as one uncharged molecule in vacuum, in its lowest form found, whatever its form in a real solid, liquid or vapour. Molecules are chosen to fill series, and some have never been made.", "series": ["β-Hydride elimination from OMe in MCl3(OMe), in the gas", "β-Hydride elimination from X in ZrCl3X, in the gas", "β-Hydride elimination from OMe in Zr(OMe)Z3, in the gas"], "method": {"program": "The DFT code, in Gaussian basis sets, with all electrons and scalar relativity (X2C).", "structures": "Shapes, conformers and spins were searched with the learned potential OrbMol-v2. The lowest few of each spin were then relaxed in PBE0-D3(BJ), which also gave the harmonic vibrations. That used x2c-TZVPPall on C and H, and the energies' basis on other atoms.", "energies": "Single points on those structures, each with a search for lower electronic states, in x2c-TZVPPall (quadruple zeta from K on) with added diffuse functions, and with no counterpoise correction. Open shells are unrestricted, and so is a singlet where that lowers it. Each species has the spin that is lowest in ωB97M-V, which is the main method. ωB97M(2) is a double hybrid.", "CCSD(T)": "On restricted Hartree–Fock orbitals, in x2c-TZVPPall, plus MP2's change on going to x2c-QZVPPall with added diffuse functions. Hf to Hg instead have cc-pwCVTZ-PP and cc-pwCVQZ-PP, with core potentials. The valence is correlated, with any shells just under it, and the rest is frozen. It isn't extrapolated to a complete basis.", "thermal_terms": "An ideal gas at 1 bar, of rigid rotors with PBE0-D3(BJ)'s unscaled harmonic vibrations. The entropy of modes under about 100 cm⁻¹ is damped by Grimme's formula. Only one conformer counts, so entropies and free energies of floppy molecules are rough. All the methods share these terms, and the spin–orbit shift.", "charges_and_bond_orders": "Intrinsic charges and spin populations come from the DFT code's own form of intrinsic atomic orbitals, and bond orders are Wiberg–Mayer indices in similar orbitals.", "spin_orbit_coupling": "Its shift is that of self-consistent two-component PBE0, in a triple-zeta basis with spin–orbit core potentials on heavy atoms. A light degenerate radical has its first-order lowering instead, and a free F, Cl or Br atom has its hydride's shift plus that lowering (an atom's from the DFT code's built-in PBE atom)."}, "check_against_measurements": "This kind of step is unchecked, as the check had no such case. On 16 measured enthalpies of reductive elimination (of H2, CH4, SiH4 or a halogen, mostly from groups 13 and 14), ωB97M-V is off by a mean of 11 kJ/mol (3.7%), and passes the marks that were set beforehand.", "check_of_the_search": "Of 139 random reactions that were searched again, with 2.5 times the effort and other random starts, 0 of 263 species and 2 of 32 saddles came out over 4 kJ/mol lower. The largest fall in a barrier was 41 kJ/mol (13%). The reaction enthalpies moved by a mean of 0.1 kJ/mol (0.04%). That leaves out 1 whose repeat hadn't ended.", "products_less_reactants": {"enthalpy_at_298_K_kJ_per_mol": {"ωB97M-V": 289.1, "PBE0-D3(BJ)": 299.7, "r²SCAN-D4": 300.6, "ωB97M(2)": 294.4, "CCSD(T)": 289.7}, "agreement": "The 5 values agree on its sign. They span 11 kJ/mol, or 4% of ωB97M-V's.", "its_parts_kJ_per_mol": {"ωB97M-V electronic energy": 311.8, "spin–orbit shift": -0.1, "PBE0-D3(BJ) zero-point energy": -23.8, "heating to 298 K": 1.2}, "PBE0-D3(BJ)_entropy_at_298_K_J_per_mol_K": 152, "ωB97M-V_Gibbs_energy_at_1_bar_kJ_per_mol": {"298 K": 244, "500 K": 210, "700 K": 177}, "D3(BJ)_dispersion's_part_of_PBE0's_value_kJ_per_mol": 6.5}, "barrier": {"path": "One step, in the reactant's spin, in which a hydrogen moves from the ligand's β carbon to the centre, through a four-membered ring. No other mechanism was searched, and one may be faster.", "search": "It's the lowest found in 16 tries with the learned potential OrbMol-v2, refined in PBE0-D3(BJ). It was followed downhill to both sides in PBE0-D3(BJ) too.", "check_against_measurements": "This reaction counts as unchecked, as the check had too few cases like it. A check on 9 measured activation energies (of β-hydride elimination from alkyls of B, Al and Ga, and of the decay of SiH4, Si2H6 and GeH4) missed its marks, as only 5 gave a saddle in PBE0. With ωB97M-V added for such saddles, 9 of the same cases give one, and ωB97M-V is off by a mean of 10 kJ/mol (6.3%), and most on Si2H6, whose saddle lies under its products. Its changes between like molecules are 83% off, and too few are clear for a verdict.", "notes": ["In enthalpy the saddle lies below the separate products, so parting those takes more than this barrier."], "from_the_separate_reactants_to_the_saddle_without_tunnelling": {"enthalpy_at_298_K_kJ_per_mol": {"ωB97M-V": 247.8, "PBE0-D3(BJ)": 259.3, "r²SCAN-D4": 255.1, "ωB97M(2)": 252.9, "CCSD(T)": 250.2}, "agreement": "The 5 values agree on its sign. They span 11 kJ/mol, or 5% of ωB97M-V's.", "its_parts_kJ_per_mol": {"ωB97M-V electronic energy": 265.8, "spin–orbit shift": 0.0, "PBE0-D3(BJ) zero-point energy": -16.9, "heating to 298 K": -1.1}, "PBE0-D3(BJ)_entropy_at_298_K_J_per_mol_K": 6, "ωB97M-V_Gibbs_energy_at_1_bar_kJ_per_mol": {"298 K": 246, "500 K": 244, "700 K": 241}, "D3(BJ)_dispersion's_part_of_PBE0's_value_kJ_per_mol": -2.8}, "saddle_in_PBE0-D3(BJ)": {"imaginary_wavenumber_cm⁻¹": 297, "breaking": [{"bond": "C–H", "length_Å": 2.358, "order": 0.07}, {"bond": "Zr–O", "length_Å": 2.312, "order": 0.29}], "forming": [{"bond": "Zr–H", "length_Å": 1.864, "order": 0.76}], "moving_hydrogen's_intrinsic_charge_e": -0.3, "centre's_intrinsic_charge_e": 1.24, "atoms_Å": "Zr 0.000 0.000 0.000; Cl -1.365 0.501 -1.838; Cl -0.072 1.986 1.213; Cl 2.301 -0.387 -0.217; C -1.084 -2.781 0.107; O -0.257 -2.220 -0.590; H -0.893 -0.826 1.413; H -0.832 -3.726 0.609; H -2.110 -2.408 0.209"}}, "rates": {"method": "Transition-state theory for this one path, with no tunnelling or recrossing. It's capped where the step or its reverse would outrun the collisions of hard spheres 5 Å across. It's the forward rate alone, in the high-pressure limit, so a small molecule at a reactor's pressure can be far slower, and a surface far faster. The rates aren't checked against measurements, and an error of 10 kJ/mol changes one 8-fold at 300 °C. The methods share their entropies, whose error can be tenfold too, and isn't in the spread.", "200 °C": {"log10_of_the_rate_per_s": {"ωB97M-V": -13.9, "PBE0-D3(BJ)": -15.2, "r²SCAN-D4": -15.1, "ωB97M(2)": -14.5, "CCSD(T)": -14.2}, "spread_across_methods_in_powers_of_ten": 1.3, "in_ωB97M-V": {"set_by": "the saddle", "ΔH_kJ_per_mol": 248, "log10_of_the_prefactor_of_exp(−ΔH/RT)_per_s": 13.4}}, "300 °C": {"log10_of_the_rate_per_s": {"ωB97M-V": -9.0, "PBE0-D3(BJ)": -10.1, "r²SCAN-D4": -9.7, "ωB97M(2)": -9.5, "CCSD(T)": -9.3}, "spread_across_methods_in_powers_of_ten": 1.0, "in_ωB97M-V": {"set_by": "the saddle", "ΔH_kJ_per_mol": 248, "log10_of_the_prefactor_of_exp(−ΔH/RT)_per_s": 13.5}}, "400 °C": {"log10_of_the_rate_per_s": {"ωB97M-V": -5.6, "PBE0-D3(BJ)": -6.5, "r²SCAN-D4": -6.1, "ωB97M(2)": -6.0, "CCSD(T)": -5.8}, "spread_across_methods_in_powers_of_ten": 0.9, "in_ωB97M-V": {"set_by": "the saddle", "ΔH_kJ_per_mol": 248, "log10_of_the_prefactor_of_exp(−ΔH/RT)_per_s": 13.7}}}, "species": [{"species": "ZrCl3(OMe)", "name": "trichloro(methoxo)zirconium", "formula": "CH3Cl3OZr", "spin": "singlet", "starts_relaxed": {"by the learned potential": 16, "by DFT, until clearly higher": 1}, "in_PBE0-D3(BJ)": {"bonds_to_the_centre": [{"ligand": "Cl", "count": 3, "distances_Å": {"Zr–Cl": 2.343}, "bond_order": 0.98, "relaxed_force_constant_N_per_m": 230, "ligand's_intrinsic_charge_e": -0.38}, {"ligand": "OMe", "count": 1, "distances_Å": {"Zr–O": 1.863}, "bond_order": 1.17, "relaxed_force_constant_N_per_m": 469, "ligand's_intrinsic_charge_e": -0.24}], "angles_degrees": {"Cl–Zr–Cl": [111], "Cl–Zr–O": [108]}, "centre's_charge_e": {"intrinsic": 1.37, "Bader": 2.45}, "dipole_moment_D": 3.45, "highest_filled_level_eV": -9.17, "orbital_gap_eV": 7.32, "zero_point_energy_kJ_per_mol": 119.1, "entropy_at_298_K_J_per_mol_K": 412, "strongest_harmonic_infrared_bands_[cm⁻¹,km/mol]": [[414, 260], [554, 58], [1213, 509], [3040, 59], [3122, 29]], "atoms_Å": "Zr 0.000 0.000 0.000; Cl -1.062 0.653 -1.984; Cl -0.245 1.645 1.650; Cl 2.266 -0.454 -0.385; C -1.420 -2.735 1.067; O -0.811 -1.563 0.610; H -1.710 -2.616 2.112; H -0.723 -3.571 0.980; H -2.309 -2.945 0.469"}}, {"species": "ZrHCl3", "name": "trichlorohydridozirconium", "formula": "HCl3Zr", "spin": "singlet", "starts_relaxed": {"by the learned potential": 16, "by DFT, until clearly higher": 3}, "in_PBE0-D3(BJ)": {"bonds_to_the_centre": [{"ligand": "H", "count": 1, "distances_Å": {"Zr–H": 1.824}, "bond_order": 0.87, "relaxed_force_constant_N_per_m": 175, "ligand's_intrinsic_charge_e": -0.27}, {"ligand": "Cl", "count": 3, "distances_Å": {"Zr–Cl": 2.316}, "bond_order": 1.07, "relaxed_force_constant_N_per_m": 245, "ligand's_intrinsic_charge_e": -0.32}], "angles_degrees": {"Cl–Zr–Cl": [113, 114], "Cl–Zr–H": [105]}, "centre's_charge_e": {"intrinsic": 1.24, "Bader": 2.3}, "dipole_moment_D": 0.15, "highest_filled_level_eV": -9.16, "orbital_gap_eV": 6.48, "zero_point_energy_kJ_per_mol": 25.2, "entropy_at_298_K_J_per_mol_K": 346, "strongest_harmonic_infrared_bands_[cm⁻¹,km/mol]": [[384, 12], [397, 59], [504, 295], [1745, 245]], "atoms_Å": "Zr 0.000 0.000 0.000; H 0.435 -1.769 0.099; Cl 0.145 0.534 -2.249; Cl 1.575 1.089 1.302; Cl -2.151 0.147 0.848"}}, {"species": "HCHO", "name": "formaldehyde", "formula": "CH2O", "smiles": "C=O", "spin": "singlet"}], "run_times": ["search over shapes, conformers and spins, with the learned potential OrbMol-v2, 3 runs (4 to 9 atoms): 12 to 21 s each on 4 vCPUs (AMD EPYC, Intel Xeon).", "PBE0-D3(BJ) relaxations and vibrations, in the DFT code, 3 runs (4 to 9 atoms): 8 to 318 s each on 4 vCPUs (AMD EPYC).", "single points in four functionals, with PBE0's charges and bond orders, in the DFT code, 4 runs (4 to 9 atoms): 11 to 137 s each on 4 vCPUs (AMD EPYC).", "PBE0 single points without and with spin–orbit coupling, in the DFT code, 4 runs (4 to 9 atoms): 3 to 17 s each on 4 vCPUs (AMD EPYC).", "CCSD(T) in a triple-zeta basis, and MP2 in a quadruple-zeta one, in the DFT code, 2 runs (9 atoms): 68 to 143 s each on 16 vCPUs (AMD EPYC, Intel Xeon).", "CCSD(T) in a triple-zeta basis, and MP2 in a quadruple-zeta one, in the DFT code (5 atoms): 27 s on 8 vCPUs (AMD EPYC).", "CCSD(T) in a triple-zeta basis, and MP2 in a quadruple-zeta one, in the DFT code (4 atoms): 4 s on 4 vCPUs (AMD EPYC).", "search for the saddle point, with the learned potential OrbMol-v2 (9 atoms): 118 s on 4 vCPUs (AMD EPYC).", "PBE0-D3(BJ) saddle search and vibrations, in the DFT code (9 atoms): 671 s on 4 vCPUs (AMD EPYC)."]}